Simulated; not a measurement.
{"formula": "AmVO4", "space_group": "Fddd", "property": "refractive index and optical absorption", "method": {"name": "r²SCAN by independent particles, moved to HSE06's gap, without excitons, local fields, phonons or spin–orbit coupling", "program": "dft", "known_error": "We have no test on magnets, and in our tests on 54 other crystals with direct gaps over 1.2 eV, it missed the refractive index measured below the gap by 3% on average."}, "notes": ["Spin–orbit coupling, which is left out, splits a partly filled f shell, and may change the gap and this spectrum markedly.", "The onsets share the error of HSE06's gap. We have no test on such magnets, and in our tests on four magnetic dioxides of actinides HSE06 missed the measured gap by 0.3 eV on average.", "Coordinates of k are in the reciprocal axes of the conventional cell.", "The remaining notes are on the crystal's structure and ground state.", "Nearly all the compounds of Am from which the hull is built are copies of like elements' compounds, so a missing competing phase is likelier than usual.", "A partly filled 5f shell has several states in r²SCAN, and a calculation can end in one that is up to 0.1 eV per atom above the lowest, with another gap and another ranking of the magnetic orders. In our tests against measurement, r²SCAN bound trivalent americium too weakly, by about 0.8 eV for each Am atom, and tetravalent by 0.4. So it can make americium divalent where it really isn't.", "The ground state's moments on americium are the spins alone, without the orbital moments that spin–orbit coupling brings. In trivalent americium, the usual kind, the orbital moment cancels the spin, so americium may really have no moment.", "r²SCAN puts the filled 5f levels of americium too high and the empty ones too low, so the real gap may be much wider than r²SCAN's, as it was by 1.5 to 2 eV in our tests of three dioxides.", "With spin–orbit coupling a gap in r²SCAN is usually too narrow, so it needn't be nearer the real one than the gap without.", "r²SCAN can choose the wrong magnetic order, or give one to a crystal that really has none."], "caution": "Some of these results are doubtful; see the notes after them.", "values": {"refractive_index_at_long_wavelengths": 2.07, "electronic_permittivity": 4.28, "refractive_index_at_589_nm": 2.13, "refractive_index_at_589_nm_by_polarisation": {"along a": 2.23, "along b": 2.07, "along c": 2.08}, "birefringence_at_long_wavelengths": 0.147, "birefringence_at_589_nm": 0.158, "abbe_number": 21, "onset_of_direct_absorption_at_1_per_μm_eV": 3.11, "onset_above_band_gap_eV": 0.02, "onset_of_direct_absorption_at_10_per_μm_eV": 4.51, "direct_absorption_at_589_nm_per_μm": 0, "efficiency_of_an_ideal_solar_cell_0.5_μm_thick_by_direct_absorption_percent": 2.3}, "structure": {"origin_choice": 2, "cell": {"a": 6.418, "b": 10.212, "c": 10.437}, "sites": [["Am", "8a", 0.125, 0.125, 0.125], ["V", "8b", 0.125, 0.125, 0.625], ["O", "32h", 0.0446, 0.2825, 0.9637]], "relaxed_in": "r²SCAN", "starting_structure": "a guess, made by putting other elements into another crystal's structure, with its cell estimated from like compounds, by learned potentials and a fit to DFT's volumes"}, "ground_state": {"method": "r²SCAN", "program": "dft", "energy_above_hull_meV_per_atom": 0, "magnetic_order": "antiferromagnetic"}, "notes_on_the_results": {"notes": ["Every transition is moved up by 2.41 eV, which makes the least direct gap 3.11 eV, as in HSE06. The band gap in HSE06 is 3.08 eV, and without phonons nothing is absorbed between the two.", "The transition across r²SCAN's least direct gap, at the zone-boundary point k = (0, 0, 1), is forbidden or nearly so: its Kane energy 2|p|²/m is under 0.01 eV. No transition at that point up to 3.0 eV higher has a mean Kane energy of 1 eV.", "Up to 10 eV, the mean ε₂, smoothed by 0.1 eV, has 5 peaks, of which the lowest in energy and the most prominent are 0.65 at 3.2 eV, 3.8 at 5.3 eV, 5.0 at 7.0 eV and 6.9 at 9.3 eV.", "Sunlight (AM1.5G) offers 1.4 mA/cm² above the band gap of 3.08 eV, of which a film 500 nm thick on a mirror, with no reflection at its front, absorbs 0.9. With only the radiative loss of a perfect absorber with that gap, a film's efficiency would be 2.3%. That is as uncertain as the absorption near the edge.", "The shift exceeds the gap that it corrects, so the strength of the absorption near the edge is uncertain. Where that absorption is strong, the index is uncertain too, even at long wavelengths. In a magnet one shift for all transitions is crude, and those within an ion's own shell, which colour many such crystals, are missing. With Am, spin–orbit coupling could lower the edge by anything from almost nothing to about 1.2 eV, and no value from this spectrum is corrected for that. If p, d or f levels of Am form a band edge, spin–orbit coupling mixes them, which can brighten a weak or forbidden transition, though not one that parity forbids. r²SCAN misplaces the f levels of Am, so the transitions from or to them are unreliable."]}, "run_times": {"this_property": ["HSE06 single point with band energies, 2 runs (12 atoms, 45 k-points, bands at 5 k-points, spin-polarised): 2.6 to 3.5 min each on 16 vCPUs (Intel Xeon).", "PBEsol+U single point, 2 runs (12 atoms, 3×3×3 k-mesh, spin-polarised): 9 to 14 s each on 4 vCPUs.", "PBEsol+U search for the lowest filling of the orbitals (12 atoms, 3×3×3 k-mesh, spin-polarised, light settings): 31 s on 4 vCPUs (Intel Xeon).", "r²SCAN single point with independent-particle optics, 2 runs (12 atoms, 6×6×6 k-mesh, spin-polarised): 3.3 min (1 k-point for the optics, 51 empty bands) and 17 min (71 empty bands, k·p interpolation between the k-points) on 4 vCPUs (Intel Xeon).", "Together these used 3.0 vCPU-hours."]}}